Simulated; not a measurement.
{"formula": "Be4B", "space_group": "P4/nmm", "property": "the elastic constants, and the bulk, shear and Young's moduli", "method": {"name": "small strains, starting from the crystal as relaxed in LDA", "program": "our DFT code", "run_in": "LDA", "as_run": ["Our DFT code strained the relaxed crystal, in LDA."], "in_general": "The cell is strained slightly along each independent direction, its atoms are relaxed, and the elastic constants are read from the stresses, in the ground state's own method and magnetic order. The moduli are Hill's means for a dense polycrystal at 0 K. They say how a perfect crystal gives at first, and nothing of when it yields or breaks. Our DFT code, VASP or ABINIT gives the forces and stresses, and our own scripts fit the constants to them. Outside our DFT code they also relax the atoms, and they correct VASP's stress for its cutoff."}, "notes": ["Our DFT code strained the relaxed crystal, in LDA."], "values": {"bulk_modulus_in_GPa": 148, "shear_modulus_in_GPa": 161, "Young's_modulus_in_GPa": 355}, "structure": {"origin_choice": 2, "cell": {"a": 3.302, "c": 6.893}, "sites": [["Be", "2a", 0.75, 0.25, 0], ["Be", "2c", 0.25, 0.25, 0.4804], ["Be", "4f", 0.75, 0.25, 0.3054], ["B", "2c", 0.25, 0.25, 0.17]], "relaxed_in": "LDA", "starting_structure": "a measured one from the Crystallography Open Database"}, "notes_on_the_results": {"notes": ["Elastic constants in GPa (atoms relaxed under strains of about 2%, x along a and y in the plane of a and b): C₁₁ = 398, C₁₂ = −14.5, C₁₃ = 57.9, C₃₃ = 335, C₄₄ = 184, C₆₆ = 114.", "A polycrystal, by Hill's mean: bulk modulus 148 GPa, shear modulus 161 GPa, Young's modulus 355 GPa, Poisson's ratio 0.10."]}, "run_times": {"this_calculation": ["Our DFT code, LDA relaxation in a fixed cell for the elastic constants, 4 runs (10 atoms, 4,000 k-points): from 13 s to 52 s (both of those: 5 steps) on 16 vCPUs, summing to 94 s."]}}